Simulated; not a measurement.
{"formula": "Sc2S3", "space_group": "Fddd", "property": "surface energy and band edges", "of": {"face": "(0 1 0)", "termination": "Sc2S3, with Sc2S3 at 2.60 Å beneath it as cut"}, "method": {"name": "r²SCAN on a slab, with HSE06 for the band edges that are marked so", "program": "dft", "known_error": "In our tests on ten faces, ionisation energies were on average 0.4 eV off in HSE06 and 0.8 in r²SCAN, and up to 1.1 and 1.7 too low (MgO), and seven faces' affinities 0.3 and 0.4 eV off on average, and up to 0.9 and 1.2; the surface energy is untested."}, "notes": ["The cut breaks 9.8 Sc–S (2.56 to 2.61 Å) bonds per nm², for the two new faces together.", "The slab is bare and stoichiometric. A learned potential (PET-OMat) chose its cut and starting positions, from which r²SCAN relaxed it, with its middle held. A reconstruction may have been missed.", "The remaining notes are on the crystal's structure and ground state.", "The gap in r²SCAN is typically 20 to 30% too narrow, by our tests."], "values": {"surface_energy_J_per_m2": 0.56, "ionisation_energy_eV": 5.82, "electron_affinity_eV": 4.45, "ionisation_energy_hse06_eV": 6.14, "electron_affinity_hse06_eV": 4.15, "gap_at_face_eV": 1.38, "tensile_surface_stress_averaged_over_directions_N_per_m": 1.0, "outer_atoms_move_out_from_slab_middle_A": {"S": {"least": -0.03, "greatest": 0.29}, "Sc": -0.14}}, "structure": {"origin_choice": 2, "cell": {"a": 7.413, "b": 10.42, "c": 22.12}, "sites": [["Sc", "16g", 0.125, 0.125, 0.0414], ["Sc", "16g", 0.125, 0.125, 0.3774], ["S", "16e", 0.3653, 0.125, 0.125], ["S", "32h", 0.1166, 0.3702, 0.2056]], "relaxed_in": "r²SCAN", "starting_structure": "a calculated one from the Materials Project", "slab": {"atoms": 60, "thickness_A": 15.6, "surface_cell": {"a": 7.41, "b": 11.66, "gamma": 108.5}}}, "ground_state": {"method": "r²SCAN", "program": "dft", "energy_above_hull_meV_per_atom": 0, "magnetic_order": "none"}, "run_times": {"this_property": ["The learned potential PET-OMat, first guess at the structure, which DFT may not use (20 atoms): 11 s on 4 vCPUs (AMD EPYC).", "The learned potential PET-OMat, screening and relaxations of candidate slabs, 3 runs (at most 128 atoms): from 27 s (1 face) to 5.7 min (15 faces) on 16 vCPUs, summing to 7.3 min.", "r²SCAN relaxation in a fixed cell, 6 runs (cell with vacuum): from 35 s (40 atoms, 6 k-points, 3 steps) to 7.5 min (120 atoms, 4 k-points, 4 steps) on 16 vCPUs, summing to 17 min.", "r²SCAN single point, 6 runs (cell with vacuum): from 16 s (40 atoms, 16 k-points) to 91 s (120 atoms, 4 k-points) on 16 vCPUs, summing to 3.6 min.", "r²SCAN single point, 6 runs: from 9 s (20 atoms, 4 k-points, cell with vacuum) to 37 s (40 atoms, 4 k-points, cell with vacuum) on 4 vCPUs (AMD EPYC), summing to 2.0 min.", "r²SCAN single point with band energies, 3 runs (cell with vacuum): from 52 s (60 atoms, 6 k-points, bands at 17 k-points) to 10 min (120 atoms, 4 k-points, bands at 12 k-points) on 16 vCPUs, summing to 12 min.", "r²SCAN single point with band energies, 2 runs (20 atoms, bands at 1 k-point): 9 s (25 k-points) and 15 s (48 k-points) on 4 vCPUs (AMD EPYC).", "HSE06 single point, 2 runs: 18 min (20 atoms, 48 k-points) and 91 min (80 atoms, 2 k-points, cell with vacuum) on 32 vCPUs.", "HSE06 single point, 2 runs (4 k-points, cell with vacuum): 66 s (20 atoms) and 8.7 min (40 atoms) on 16 vCPUs.", "Together these used 71 vCPU-hours.", "These runs were for 3 cuts of its faces together."]}}